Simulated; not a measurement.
{"formula": "C19H15FO2", "space_group": "P-1", "property": "spin–orbit splittings at the band edges", "method": {"name": "r²SCAN with spin–orbit coupling", "program": "dft", "known_error": "In our tests on 11 semiconductors with no atom heavier than tellurium, r²SCAN's split-off energies were typically 5% under the measured ones (in Carrier and Wei, arXiv:cond-mat/0403409), while its gaps are usually too narrow, and its spin splittings have had only one test against measurement (Sakano et al., arXiv:1205.3005)."}, "notes": ["The bands, and so the gap, were made self-consistent with spin–orbit coupling, with no atom moved.", "The crystal has an inversion, which with time reversal keeps every level twofold, so no band's spins are split.", "Coordinates of k are in the reciprocal axes of the conventional cell.", "The remaining notes are on the crystal's structure and ground state.", "In a crystal of molecules, the gap in r²SCAN+rVV10 was typically 35 to 45% narrower than by G₀W₀ in our tests."], "structure": {"cell": {"a": 7.439, "b": 10.08, "c": 10.57, "alpha": 114.09, "beta": 92.22, "gamma": 102.49}, "sites": [["C", "2i", 0.0047, 0.4887, 0.2227], ["C", "2i", 0.0248, 0.2316, 0.4087], ["C", "2i", 0.0341, 0.9245, 0.7123], ["C", "2i", 0.0418, 0.894, 0.0709], ["C", "2i", 0.0535, 0.6191, 0.7217], ["C", "2i", 0.0829, 0.3516, 0.3554], ["C", "2i", 0.0874, 0.0265, 0.192], ["C", "2i", 0.1272, 0.4875, 0.8603], ["C", "2i", 0.1375, 0.1973, 0.9597], ["C", "2i", 0.1694, 0.2355, 0.5179], ["C", "2i", 0.193, 0.5703, 0.2512], ["C", "2i", 0.2102, 0.0263, 0.7408], ["C", "2i", 0.2457, 0.6921, 0.7472], ["C", "2i", 0.2615, 0.1585, 0.8648], ["C", "2i", 0.2647, 0.4337, 0.3796], ["C", "2i", 0.3108, 0.5638, 0.8862], ["C", "2i", 0.32, 0.5441, 0.3296], ["C", "2i", 0.3412, 0.0057, 0.6365], ["C", "2i", 0.371, 0.6659, 0.8276], ["H", "2i", 0.0794, 0.406, 0.9017], ["H", "2i", 0.0966, 0.7472, 0.5394], ["H", "2i", 0.1047, 0.1602, 0.563], ["H", "2i", 0.1452, 0.8663, 0.0015], ["H", "2i", 0.1788, 0.2995, 0.056], ["H", "2i", 0.217, 0.3485, 0.6021], ["H", "2i", 0.2341, 0.6531, 0.2099], ["H", "2i", 0.2893, 0.1991, 0.4724], ["H", "2i", 0.2965, 0.7699, 0.7025], ["H", "2i", 0.3697, 0.4113, 0.4364], ["H", "2i", 0.3992, 0.2314, 0.8838], ["H", "2i", 0.4105, 0.5435, 0.9493], ["H", "2i", 0.4127, 0.9205, 0.3927], ["H", "2i", 0.4646, 0.6063, 0.3514], ["H", "2i", 0.5166, 0.7237, 0.8452], ["O", "2i", 0.2912, 0.9233, 0.5106], ["O", "2i", 0.4873, 0.9119, 0.3127], ["F", "2i", 0.2613, 0.1147, 0.2162]], "relaxed_in": "r²SCAN+rVV10", "starting_structure": "a measured one from the Crystallography Open Database"}, "values": {"r²SCAN_gap_without_the_coupling_eV": 2.88, "r²SCAN_gap_with_the_coupling_eV": 2.88, "valence_top_at": "zone-boundary point k = (0.5, −0.5, 0)", "conduction_bottom_at": "near k = (0.17, −0.25, 0.5)", "valence_spin_splitting_meV": 0, "valence_spin_splitting_coefficient_α_eV_Å": 0, "conduction_spin_splitting_meV": 0, "conduction_spin_splitting_coefficient_α_eV_Å": 0}, "ground_state": {"method": "r²SCAN+rVV10", "program": "dft", "energy_above_hull_meV_per_atom": 177, "magnetic_order": "none"}, "notes_on_the_results": {"notes": ["Without the coupling, neither edge is a threefold level that lies clear of the other bands, so no split-off energy is given.", "The remaining notes are on the crystal's structure and ground state.", "Its volume ends 7% smaller than in the measured structure from which it began. The calculation leaves out thermal and zero-point expansion."]}, "run_times": {"this_property": ["r²SCAN single point, 2 runs (74 atoms): 8 s (12 k-points) and 29 s (72 k-points) on 16 vCPUs (AMD EPYC).", "r²SCAN single point with band energies, 3 runs (74 atoms, 12 k-points): from 15 s (bands at 15 k-points) to 26 s (bands at 66 k-points) on 16 vCPUs (AMD EPYC), summing to 59 s.", "r²SCAN+SOC single point with band energies (74 atoms, 12 k-points, with a search for the band edges over many further k-points): 29 s on 16 vCPUs (AMD EPYC).", "Together these used 33 vCPU-minutes."]}}